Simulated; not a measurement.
{"material": "Ti(0001) on NiGe(011) (MnP structure)", "family": "metal films on ceramics with which they would react", "design": {"metal": "Ti(0001)", "substrate": "NiGe(011)"}, "interface": "Ti(0001) on NiGe(011) (MnP structure)", "metal_structure": "hcp", "model": "A clean film on a clean face, at 0 K. It is strained to a common cell with at least six of its atoms to a layer, and never to a smaller one or a multiple of that, even where the two lattices match, so it usually meets the face at many different sites. The work of adhesion is the work to part them, or twice the metal's surface energy if that is less. The contact angle follows from it by the Young–Dupré equation.", "method": "r²SCAN+rVV10 with PAW at 450 eV, in the DFT code. The learned potential PET-MAD searched for the face's reconstruction and the film's placing, and DFT relaxed the lowest that it found, with the ceramic's lower half held and the film's outer layers rigid. There is no dipole correction. Each material's crystal and surface energy, and an insulator's band edges, were calculated once beforehand, and aren't among this design's timed runs.", "check_against_measurements": {"summary": "This method failed its check. On 45 pairs that would react, changes in the work of adhesion were 1.3 J/m² from those of liquid drops, mostly read at second hand, where 0.45 was allowed and predicting none gives 0.94. Under half of the large changes had the right sign. The drops' works were divided by 0.78, for temperature. A real drop lies on the products of its reaction, while this film lies on the unreacted crystal. The angle was not scored, and the height and any barrier are unchecked.", "properties": {}}, "work_of_adhesion_J_per_m2": 3.82, "work_to_part_J_per_m2": 3.82, "work_to_part_before_sides_relax_J_per_m2": 4.62, "work_to_part_by_PET_MAD_J_per_m2": 3.36, "given_back_as_sides_relax_J_per_m2": {"film": 0.5, "ceramic": 0.3}, "contact_angle_degrees": 54, "metal_surface_energy_J_per_m2": 2.4, "ceramic_surface_energy_mean_of_both_faces_J_per_m2": 1.6, "first_layer_above_highest_ceramic_atom_angstrom": 1.6, "first_layer_to_nearest_ceramic_atom": {"Ti–Ge": {"least_angstrom": 2.47, "mean_angstrom": 2.62, "film_atoms": 15, "film_atoms_near_the_least": 14, "near_means_within_angstrom": 0.35}, "Ti–Ni": {"least_angstrom": 2.61, "mean_angstrom": 2.78, "film_atoms": 15, "film_atoms_near_the_least": 13, "near_means_within_angstrom": 0.35}}, "in_the_top_angstrom_of_a_cell_of_the_bare_face": "2 Ge and 2 Ni", "area_angstrom2": 106.9, "film_principal_strains": [-0.0124, -0.0278], "angle_as_laid_between_film_shortest_in_plane_bond_and_face_shortest_repeat_degrees": 9.0, "k_mesh": [3, 2, 1], "crystals": ["NiGe is indexed in Pnma, with a = 5.301 Å, b = 3.433 Å, c = 5.782 Å, as DFT relaxed it. It started from the Crystallography Open Database's entry 9008935, which PET-MAD relaxed first."], "structure_relaxed_by_PET_MAD": {"cell_angstrom": [[5.301, 6.724, 0.0], [-10.602, 6.724, 0.0], [0.0, 0.0, 27.539]], "elements": ["Ge", "Ge", "Ge", "Ge", "Ge", "Ge", "Ni", "Ni", "Ni", "Ni", "Ni", "Ni", "Ni", "Ni", "Ni", "Ni", "Ni", "Ni", "Ge", "Ge", "Ge", "Ge", "Ge", "Ge", "Ge", "Ge", "Ge", "Ge", "Ge", "Ge", "Ni", "Ni", "Ni", "Ni", "Ni", "Ni", "Ni", "Ni", "Ni", "Ni", "Ni", "Ni", "Ge", "Ge", "Ge", "Ge", "Ge", "Ge", "Ge", "Ge", "Ge", "Ge", "Ge", "Ge", "Ni", "Ni", "Ni", "Ni", "Ni", "Ni", "Ni", "Ni", "Ni", "Ni", "Ni", "Ni", "Ge", "Ge", "Ge", "Ge", "Ge", "Ge", "Ti", "Ti", "Ti", "Ti", "Ti", "Ti", "Ti", "Ti", "Ti", "Ti", "Ti", "Ti", "Ti", "Ti", "Ti", "Ti", "Ti", "Ti", "Ti", "Ti", "Ti", "Ti", "Ti", "Ti", "Ti", "Ti", "Ti", "Ti", "Ti", "Ti", "Ti", "Ti", "Ti", "Ti", "Ti", "Ti", "Ti", "Ti", "Ti", "Ti", "Ti", "Ti", "Ti", "Ti", "Ti", "Ti", "Ti", "Ti", "Ti", "Ti", "Ti", "Ti", "Ti", "Ti", "Ti", "Ti", "Ti", "Ti", "Ti", "Ti"], "positions_angstrom": [[-6.244, 6.198, 5.501], [4.358, 6.198, 5.501], [-0.943, 6.198, 5.501], [-1.707, 9.56, 5.5], [-7.008, 9.56, 5.5], [-1.707, 2.836, 5.5], [-5.33, 8.204, 6.398], [-0.029, 1.479, 6.398], [-0.029, 8.204, 6.398], [-2.621, 11.566, 6.398], [2.68, 4.841, 6.398], [-2.621, 4.841, 6.398], [-5.375, 4.187, 6.594], [-5.375, 10.911, 6.594], [-0.074, 4.187, 6.594], [-2.576, 7.549, 6.593], [-7.877, 7.549, 6.593], [2.724, 7.549, 6.593], [-9.602, 6.178, 7.316], [1.0, 6.178, 7.316], [-4.301, 6.178, 7.316], [-3.65, 9.54, 7.316], [1.65, 2.815, 7.316], [-3.65, 2.815, 7.316], [-1.036, 7.744, 8.42], [-6.336, 7.744, 8.42], [-1.036, 1.02, 8.42], [-1.615, 11.106, 8.421], [-6.916, 11.106, 8.421], [-1.615, 4.382, 8.421], [-5.272, 9.715, 9.187], [0.029, 2.991, 9.187], [0.029, 9.715, 9.187], [-7.98, 6.353, 9.187], [2.622, 6.353, 9.187], [-2.679, 6.353, 9.187], [-5.289, 5.808, 9.498], [-5.321, 12.531, 9.491], [0.001, 5.787, 9.498], [-2.63, 9.192, 9.535], [-7.954, 9.145, 9.491], [-2.663, 2.414, 9.497], [-4.23, 7.761, 10.382], [-9.619, 7.755, 10.378], [1.01, 7.733, 10.398], [-3.74, 11.14, 10.409], [1.686, 4.392, 10.368], [-3.682, 4.395, 10.373], [-0.986, 9.442, 11.338], [-6.287, 9.506, 11.308], [-1.117, 2.621, 11.341], [-6.875, 6.05, 11.29], [3.79, 6.023, 11.391], [-1.674, 6.159, 11.308], [-5.206, 11.584, 12.617], [-0.064, 4.626, 11.937], [-5.225, 4.688, 12.313], [-2.655, 8.115, 12.33], [-7.976, 8.1, 12.023], [2.604, 7.866, 12.222], [-0.173, 7.466, 12.571], [-5.422, 7.462, 12.44], [-0.013, 0.789, 12.697], [-2.54, 10.842, 12.428], [2.888, 4.066, 12.617], [-2.532, 4.234, 12.474], [-4.382, 9.458, 13.094], [0.928, 2.886, 13.213], [1.171, 9.445, 13.174], [-8.679, 6.201, 13.228], [1.447, 5.886, 13.155], [-3.624, 6.192, 13.33], [1.048, 7.605, 15.015], [3.475, 9.165, 14.405], [-1.04, 9.64, 14.284], [-3.22, 10.614, 15.069], [4.487, 11.723, 14.562], [1.551, 11.186, 15.14], [-1.052, 12.424, 14.526], [-4.538, 12.83, 15.438], [-6.978, 13.1, 14.41], [3.41, 14.064, 15.052], [0.645, 14.597, 15.101], [-2.284, 15.077, 14.583], [-4.91, 15.374, 15.482], [-0.663, 17.26, 14.953], [-3.368, 17.752, 15.232], [2.856, 7.72, 17.005], [4.351, 10.11, 17.154], [1.536, 10.167, 17.508], [-1.197, 10.78, 17.008], [6.062, 12.313, 17.231], [3.196, 12.56, 17.26], [0.457, 12.919, 17.287], [-2.367, 13.378, 17.11], [-5.187, 13.911, 17.683], [-0.301, 8.126, 17.343], [2.237, 15.306, 17.268], [-0.679, 15.665, 17.258], [-3.345, 16.154, 17.424], [-4.185, 11.155, 17.469], [-1.624, 18.489, 17.277], [0.974, 7.044, 19.726], [2.741, 9.286, 19.726], [-0.086, 9.734, 19.726], [-2.913, 10.182, 19.726], [4.508, 11.527, 19.726], [1.681, 11.975, 19.726], [-1.146, 12.424, 19.726], [-3.974, 12.872, 19.726], [-6.801, 13.32, 19.726], [3.448, 14.217, 19.726], [0.62, 14.665, 19.726], [-2.207, 15.113, 19.726], [-5.034, 15.562, 19.726], [-0.44, 17.355, 19.726], [-3.267, 17.803, 19.726], [2.505, 7.642, 22.039], [4.272, 9.883, 22.039], [1.445, 10.331, 22.039], [-1.382, 10.78, 22.039], [6.039, 12.125, 22.039], [3.212, 12.573, 22.039], [0.385, 13.021, 22.039], [-2.442, 13.47, 22.039], [-5.269, 13.918, 22.039], [-0.322, 8.09, 22.039], [2.152, 15.263, 22.039], [-0.675, 15.711, 22.039], [-3.502, 16.159, 22.039], [-4.209, 11.228, 22.039], [-1.735, 18.401, 22.039]]}, "structure_relaxed_by_DFT": {"cell_angstrom": [[5.301, 6.724, 0.0], [-10.602, 6.724, 0.0], [0.0, 0.0, 27.539]], "elements": ["Ge", "Ge", "Ge", "Ge", "Ge", "Ge", "Ni", "Ni", "Ni", "Ni", "Ni", "Ni", "Ni", "Ni", "Ni", "Ni", "Ni", "Ni", "Ge", "Ge", "Ge", "Ge", "Ge", "Ge", "Ge", "Ge", "Ge", "Ge", "Ge", "Ge", "Ni", "Ni", "Ni", "Ni", "Ni", "Ni", "Ni", "Ni", "Ni", "Ni", "Ni", "Ni", "Ge", "Ge", "Ge", "Ge", "Ge", "Ge", "Ge", "Ge", "Ge", "Ge", "Ge", "Ge", "Ni", "Ni", "Ni", "Ni", "Ni", "Ni", "Ni", "Ni", "Ni", "Ni", "Ni", "Ni", "Ge", "Ge", "Ge", "Ge", "Ge", "Ge", "Ti", "Ti", "Ti", "Ti", "Ti", "Ti", "Ti", "Ti", "Ti", "Ti", "Ti", "Ti", "Ti", "Ti", "Ti", "Ti", "Ti", "Ti", "Ti", "Ti", "Ti", "Ti", "Ti", "Ti", "Ti", "Ti", "Ti", "Ti", "Ti", "Ti", "Ti", "Ti", "Ti", "Ti", "Ti", "Ti", "Ti", "Ti", "Ti", "Ti", "Ti", "Ti", "Ti", "Ti", "Ti", "Ti", "Ti", "Ti", "Ti", "Ti", "Ti", "Ti", "Ti", "Ti", "Ti", "Ti", "Ti", "Ti", "Ti", "Ti"], "positions_angstrom": [[-6.244, 6.198, 5.501], [4.358, 6.198, 5.501], [-0.943, 6.198, 5.501], [-1.707, 9.56, 5.5], [-7.008, 9.56, 5.5], [-1.707, 2.836, 5.5], [-5.33, 8.204, 6.398], [-0.029, 1.479, 6.398], [-0.029, 8.204, 6.398], [-2.621, 11.566, 6.398], [2.68, 4.841, 6.398], [-2.621, 4.841, 6.398], [-5.375, 4.187, 6.594], [-5.375, 10.911, 6.594], [-0.074, 4.187, 6.594], [-2.576, 7.549, 6.593], [-7.877, 7.549, 6.593], [2.724, 7.549, 6.593], [-9.602, 6.178, 7.316], [1.0, 6.178, 7.316], [-4.301, 6.178, 7.316], [-3.65, 9.54, 7.316], [1.65, 2.815, 7.316], [-3.65, 2.815, 7.316], [-1.036, 7.744, 8.42], [-6.336, 7.744, 8.42], [-1.036, 1.02, 8.42], [-1.615, 11.106, 8.421], [-6.916, 11.106, 8.421], [-1.615, 4.382, 8.421], [-5.272, 9.715, 9.187], [0.029, 2.991, 9.187], [0.029, 9.715, 9.187], [-7.98, 6.353, 9.187], [2.622, 6.353, 9.187], [-2.679, 6.353, 9.187], [-5.286, 5.788, 9.497], [-5.324, 12.515, 9.494], [-0.01, 5.794, 9.499], [-2.628, 9.179, 9.525], [-7.947, 9.146, 9.484], [-2.653, 2.408, 9.491], [-4.257, 7.77, 10.358], [-9.638, 7.754, 10.342], [1.013, 7.74, 10.396], [-3.706, 11.131, 10.366], [1.679, 4.397, 10.338], [-3.65, 4.398, 10.364], [-0.96, 9.433, 11.327], [-6.284, 9.489, 11.312], [-1.118, 2.608, 11.363], [-6.881, 6.016, 11.282], [3.734, 6.004, 11.388], [-1.648, 6.136, 11.316], [-5.21, 11.517, 12.45], [-0.03, 4.591, 11.972], [-5.217, 4.67, 12.28], [-2.618, 8.108, 12.301], [-7.977, 8.052, 11.979], [2.609, 7.845, 12.244], [-0.171, 7.466, 12.576], [-5.446, 7.456, 12.427], [-0.036, 0.721, 12.657], [-2.534, 10.805, 12.421], [2.845, 4.05, 12.563], [-2.501, 4.236, 12.479], [-4.353, 9.423, 13.051], [0.976, 2.773, 13.108], [1.191, 9.449, 13.143], [-8.703, 6.158, 13.157], [1.461, 5.908, 13.148], [-3.646, 6.201, 13.244], [1.074, 7.645, 14.996], [3.473, 9.147, 14.414], [-1.039, 9.623, 14.229], [-3.251, 10.541, 15.052], [4.498, 11.663, 14.583], [1.547, 11.224, 15.057], [-1.081, 12.405, 14.487], [-4.451, 12.774, 15.392], [-6.982, 13.11, 14.517], [3.434, 14.027, 14.961], [0.69, 14.56, 15.068], [-2.23, 15.042, 14.534], [-4.881, 15.303, 15.369], [-0.713, 17.267, 14.816], [-3.388, 17.679, 15.14], [2.736, 7.678, 17.115], [4.371, 10.061, 17.13], [1.511, 10.184, 17.396], [-1.262, 10.76, 16.981], [6.001, 12.283, 17.11], [3.184, 12.513, 17.168], [0.438, 12.863, 17.173], [-2.338, 13.389, 17.094], [-5.278, 13.873, 17.521], [-0.306, 8.106, 17.28], [2.239, 15.277, 17.204], [-0.696, 15.672, 17.152], [-3.36, 16.062, 17.321], [-4.225, 11.123, 17.432], [-1.65, 18.451, 17.184], [0.953, 7.026, 19.645], [2.72, 9.268, 19.645], [-0.107, 9.716, 19.645], [-2.934, 10.164, 19.645], [4.487, 11.509, 19.645], [1.66, 11.957, 19.645], [-1.168, 12.406, 19.645], [-3.995, 12.854, 19.645], [-6.822, 13.302, 19.645], [3.426, 14.199, 19.645], [0.599, 14.647, 19.645], [-2.228, 15.095, 19.645], [-5.055, 15.544, 19.645], [-0.461, 17.337, 19.645], [-3.288, 17.785, 19.645], [2.484, 7.624, 21.958], [4.251, 9.865, 21.958], [1.424, 10.313, 21.958], [-1.403, 10.762, 21.958], [6.018, 12.107, 21.958], [3.191, 12.555, 21.958], [0.364, 13.003, 21.958], [-2.463, 13.452, 21.958], [-5.29, 13.9, 21.958], [-0.343, 8.072, 21.958], [2.131, 15.245, 21.958], [-0.696, 15.693, 21.958], [-3.524, 16.141, 21.958], [-4.23, 11.21, 21.958], [-1.756, 18.383, 21.958]]}, "notes_on_the_results": {"warnings": ["The ceramic itself would cleave for less than the work of adhesion, at 3.20 J/m².", "By PET-MAD's energies of known phases, these two would react, by 0.52 eV an atom. This is their contact before any new phase has grown."]}, "run_times": ["search of a film's placings with PET-MAD (132 atoms): 160 s on 16 vCPUs (AMD EPYC).", "r²SCAN+rVV10 relaxation of a slab, 5 runs (60 to 132 atoms): 36 to 758 s each on 16 vCPUs (AMD EPYC, Intel Xeon)."]}